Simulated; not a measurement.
{"material": "RuAl(110) on Y₂O₃(110) (bixbyite structure)", "family": "metal films on oxides and halides", "design": {"metal": "RuAl(110)", "substrate": "Y2O3(110)"}, "interface": "RuAl(110) on Y₂O₃(110) (bixbyite structure)", "metal_structure": "caesium chloride", "model": "A clean film on a clean face, at 0 K. It is strained to a common cell with at least six of its atoms to a layer, and never to a smaller one or a multiple of that, even where the two lattices match, so it usually meets the face at many different sites. The work of adhesion is the work to part them, or twice the metal's surface energy if that is less. The contact angle follows from it by the Young–Dupré equation.", "method": "r²SCAN+rVV10 with PAW at 450 eV, in the DFT code. The learned potential PET-MAD searched for the face's reconstruction and the film's placing, and DFT relaxed the lowest that it found, with the ceramic's lower half held and the film's outer layers rigid. There is no dipole correction. Each material's crystal and surface energy, and an insulator's band edges, were calculated once beforehand, and aren't among this design's timed runs.", "check_against_measurements": {"summary": "The work of adhesion was compared with published wetting, mostly read at second hand (Harding 1970, Ogino 1973, Li 1992, Gladkikh 2015, and others). Nearly all is of liquid drops, whose works were divided by 0.78, the median ratio of the liquids' measured tensions to the calculated surface energies. On 46 pairs, changes were 0.73 J/m² off, against 0.84 for predicting none, but changes of substrate alone were no better than predicting none, and Fe, Co and Ni on silica came out about 1 J/m² too low. So the least change is supported only for a change of metal. A single contact angle, fitted to all pairs, does better, at 0.60. Pairs that reacted in the laboratory were left out, though some are allowed here, such as Ti on MgO. The angle was not scored, and the height and the barrier are unchecked. Three pairs that were found later, on Y₂O₃ and BaTiO₃, were missed by 0.4 to 0.6 J/m², and leave those figures nearly as they are. Only 16 of the listed crystals were compared, so the rest are unchecked, as are films of Sb, Bi and compounds.", "properties": {"work of adhesion": {"bar": "missed, with an error in a change of 0.73 J/m² where at most 0.45 was allowed, and 73% of signs right where 80% were needed", "least_change_taken_as_resolved": "0.8 J/m²"}}, "failed": {"a work of adhesion's change between two substrates": "an error in a change of 0.68 J/m², against a bar of 0.45 and 0.60 for predicting no change"}}, "known_limit": "The work to part is the strained film's, while the metal's surface energy is the unstrained one. The contact angle, the cap on the work of adhesion and any interface energy therefore mix the two, and may be biased where the strain changes the film's area by over 5%, as it does in this cell. The size of that bias wasn't calculated.", "warnings": ["The film is perfectly ordered, and none of its elements is let gather at a face. Its contact angle is only formal."], "work_of_adhesion_J_per_m2": 1.36, "work_to_part_J_per_m2": 1.36, "work_to_part_before_sides_relax_J_per_m2": 1.96, "work_to_part_by_PET_MAD_J_per_m2": 1.05, "given_back_as_sides_relax_J_per_m2": {"film": 0.31, "ceramic": 0.28}, "contact_angle_degrees": 120, "metal_surface_energy_J_per_m2": 2.7, "ceramic_surface_energy_mean_of_both_faces_J_per_m2": 1.51, "first_layer_above_highest_ceramic_atom_angstrom": 2.14, "first_layer_to_nearest_ceramic_atom": {"Al–O": {"least_angstrom": 1.86, "mean_angstrom": 2.88, "film_atoms": 6, "film_atoms_near_the_least": 2, "near_means_within_angstrom": 0.35}, "Al–Y": {"least_angstrom": 2.9, "mean_angstrom": 3.17, "film_atoms": 6, "film_atoms_near_the_least": 4, "near_means_within_angstrom": 0.35}, "Ru–O": {"least_angstrom": 2.17, "mean_angstrom": 2.97, "film_atoms": 6, "film_atoms_near_the_least": 2, "near_means_within_angstrom": 0.35}, "Ru–Y": {"least_angstrom": 2.93, "mean_angstrom": 3.26, "film_atoms": 6, "film_atoms_near_the_least": 3, "near_means_within_angstrom": 0.35}}, "in_the_top_angstrom_of_a_cell_of_the_bare_face": "6 O and 4 Y", "area_angstrom2": 79.2, "film_principal_strains": [0.0262, 0.0262], "angle_as_laid_between_film_shortest_in_plane_bond_and_face_shortest_repeat_degrees": 15.8, "k_mesh": [3, 3, 1], "electron_barrier_with_HSE06_edges_eV": 2.4, "ceramic_HSE06_gap_on_its_mesh_eV": 5.69, "barrier_range_over_the_middle_atoms_eV": 0.3, "barrier_definition": "The bulk's HSE06 conduction edge, lined up on the electrostatic potential at the slab's middle atoms, less the slab's r²SCAN+rVV10 Fermi level. The range is the span of those atoms' line-ups. That span is between single sites of a thin, relaxed slab, and isn't the mean's error. In 173 test designs the innermost atoms alone moved the mean by at most about 0.25 eV.", "bulk_HSE06_and_r2SCAN_edges_seconds_on_16_CPUs": 275, "crystals": ["RuAl is indexed in Pm-3m, with a = 2.977 Å, as DFT relaxed it. It started from the Crystallography Open Database's entry 1527371, which PET-MAD relaxed first."], "structure_relaxed_by_PET_MAD": {"cell_angstrom": [[-3.055, 8.641, 0.0], [-9.165, 0.0, 0.0], [0.0, 0.0, 33.113]], "elements": ["O", "Y", "O", "O", "Y", "Y", "O", "O", "Y", "O", "Y", "O", "O", "O", "Y", "Y", "O", "O", "O", "Y", "O", "Y", "O", "O", "Y", "Y", "O", "O", "Y", "O", "Y", "O", "O", "O", "Y", "Y", "O", "O", "O", "Y", "O", "Y", "O", "O", "Y", "Y", "O", "O", "Y", "O", "Y", "O", "O", "O", "Y", "Y", "O", "O", "O", "Y", "O", "Y", "O", "O", "Y", "Y", "O", "O", "Y", "O", "Y", "O", "O", "O", "Y", "Y", "O", "O", "O", "Y", "Al", "Al", "Al", "Al", "Al", "Al", "Ru", "Ru", "Ru", "Ru", "Ru", "Ru", "Al", "Al", "Al", "Al", "Al", "Al", "Ru", "Ru", "Ru", "Ru", "Ru", "Ru", "Al", "Al", "Al", "Al", "Al", "Al", "Ru", "Ru", "Ru", "Ru", "Ru", "Ru", "Al", "Al", "Al", "Al", "Al", "Al", "Ru", "Ru", "Ru", "Ru", "Ru", "Ru"], "positions_angstrom": [[-3.92, 4.39, 5.5], [-7.374, 8.434, 5.7], [-6.876, 6.312, 5.565], [-9.703, 2.736, 5.732], [-4.6, 6.423, 5.876], [-7.662, 2.129, 5.909], [-5.504, 1.663, 5.784], [-2.401, 6.682, 6.081], [-1.822, 4.477, 6.059], [-5.33, 8.624, 6.123], [-4.784, 3.307, 7.224], [-8.303, 0.817, 7.447], [-8.297, 7.821, 7.514], [-7.094, 3.423, 7.501], [-7.466, 5.655, 7.609], [-1.335, 1.385, 7.526], [-9.658, 5.267, 7.75], [-5.146, 5.54, 7.792], [-2.595, 3.245, 7.749], [-10.524, 7.386, 7.859], [-2.322, 0.101, 9.156], [-7.428, 2.013, 9.287], [-5.114, 2.201, 9.238], [-2.597, 6.333, 9.424], [-4.58, 0.002, 9.524], [-1.542, 4.313, 9.504], [-9.64, 2.306, 9.548], [-7.107, 6.431, 9.734], [-4.792, 6.62, 9.734], [-9.907, 8.563, 9.817], [-1.72, 1.218, 11.097], [-9.642, 5.394, 11.198], [-7.105, 3.055, 11.22], [-2.582, 3.374, 11.29], [-10.891, 7.281, 11.364], [-4.781, 2.96, 11.364], [-5.115, 5.175, 11.445], [-3.914, 0.801, 11.519], [-3.914, 7.835, 11.528], [-7.44, 5.26, 11.606], [-6.98, 0.006, 12.944], [-10.496, 4.18, 13.001], [-0.723, 1.925, 13.018], [-6.828, 6.782, 13.172], [-7.634, 2.156, 13.266], [-4.579, 6.479, 13.238], [-2.33, 6.156, 13.336], [-5.382, 2.397, 13.479], [-4.773, 0.124, 13.472], [-8.313, 4.308, 13.592], [-10.881, 7.689, 14.88], [-5.237, 5.132, 14.98], [-2.179, 3.529, 15.005], [-4.041, 7.777, 15.069], [-1.323, 1.349, 15.101], [-7.439, 5.662, 15.124], [-3.534, 0.941, 15.163], [-8.15, 1.263, 15.332], [-8.689, 7.516, 15.241], [-4.378, 3.094, 15.321], [-8.439, 4.435, 16.789], [-4.399, 6.349, 16.783], [-11.235, 6.475, 16.785], [-5.671, 2.063, 16.89], [-1.528, 4.287, 17.034], [-7.685, 8.614, 16.988], [-6.565, 6.632, 17.089], [-0.952, 2.12, 17.216], [-7.841, 2.309, 17.343], [-3.777, 4.244, 17.345], [-7.792, 5.597, 18.639], [-3.547, 1.152, 18.484], [-4.024, 7.417, 18.781], [-8.845, 7.576, 18.509], [-4.747, 2.931, 18.73], [-10.932, 7.248, 18.825], [-8.262, 0.917, 19.113], [-10.055, 4.97, 19.239], [-6.852, 3.571, 19.052], [-1.479, 0.869, 18.939], [-10.601, 7.042, 21.684], [-11.328, 9.841, 20.958], [-15.511, 8.54, 21.478], [-12.639, 13.059, 20.968], [-16.662, 11.354, 21.615], [-17.695, 14.269, 21.422], [-8.015, 6.521, 21.429], [-8.876, 9.096, 21.372], [-13.095, 7.663, 21.259], [-9.989, 12.164, 21.175], [-13.946, 10.746, 21.599], [-15.196, 13.445, 21.357], [-8.537, 7.796, 23.517], [-9.537, 10.659, 23.366], [-13.601, 9.098, 23.47], [-10.561, 13.526, 23.379], [-14.712, 12.168, 23.513], [-12.596, 6.322, 23.425], [-13.054, 14.17, 23.438], [-11.09, 8.585, 23.435], [-15.142, 7.033, 23.472], [-12.109, 11.357, 23.125], [-16.127, 9.92, 23.493], [-17.229, 12.83, 23.484], [-10.552, 7.056, 25.508], [-11.57, 9.936, 25.508], [-15.644, 8.496, 25.508], [-12.588, 12.816, 25.508], [-16.662, 11.376, 25.508], [-17.68, 14.256, 25.508], [-8.006, 6.335, 25.508], [-9.024, 9.216, 25.508], [-13.098, 7.776, 25.508], [-10.043, 12.096, 25.508], [-14.116, 10.656, 25.508], [-15.134, 13.536, 25.508], [-8.515, 7.776, 27.613], [-9.533, 10.656, 27.613], [-13.607, 9.216, 27.613], [-10.552, 13.536, 27.613], [-14.625, 12.096, 27.613], [-12.588, 6.335, 27.613], [-13.098, 14.256, 27.613], [-11.061, 8.496, 27.613], [-15.134, 7.055, 27.613], [-12.079, 11.376, 27.613], [-16.153, 9.936, 27.613], [-17.171, 12.816, 27.613]]}, "structure_relaxed_by_DFT": {"cell_angstrom": [[-3.055, 8.641, 0.0], [-9.165, 0.0, 0.0], [0.0, 0.0, 33.113]], "elements": ["O", "Y", "O", "O", "Y", "Y", "O", "O", "Y", "O", "Y", "O", "O", "O", "Y", "Y", "O", "O", "O", "Y", "O", "Y", "O", "O", "Y", "Y", "O", "O", "Y", "O", "Y", "O", "O", "O", "Y", "Y", "O", "O", "O", "Y", "O", "Y", "O", "O", "Y", "Y", "O", "O", "Y", "O", "Y", "O", "O", "O", "Y", "Y", "O", "O", "O", "Y", "O", "Y", "O", "O", "Y", "Y", "O", "O", "Y", "O", "Y", "O", "O", "O", "Y", "Y", "O", "O", "O", "Y", "Al", "Al", "Al", "Al", "Al", "Al", "Ru", "Ru", "Ru", "Ru", "Ru", "Ru", "Al", "Al", "Al", "Al", "Al", "Al", "Ru", "Ru", "Ru", "Ru", "Ru", "Ru", "Al", "Al", "Al", "Al", "Al", "Al", "Ru", "Ru", "Ru", "Ru", "Ru", "Ru", "Al", "Al", "Al", "Al", "Al", "Al", "Ru", "Ru", "Ru", "Ru", "Ru", "Ru"], "positions_angstrom": [[-3.92, 4.39, 5.5], [-7.374, 8.434, 5.7], [-6.876, 6.312, 5.565], [-9.703, 2.736, 5.732], [-4.6, 6.423, 5.876], [-7.662, 2.129, 5.909], [-5.504, 1.663, 5.784], [-2.401, 6.682, 6.081], [-1.822, 4.477, 6.059], [-5.33, 8.624, 6.123], [-4.784, 3.307, 7.224], [-8.303, 0.817, 7.447], [-8.297, 7.821, 7.514], [-7.094, 3.423, 7.501], [-7.466, 5.655, 7.609], [-1.335, 1.385, 7.526], [-9.658, 5.267, 7.75], [-5.146, 5.54, 7.792], [-2.595, 3.245, 7.749], [-10.524, 7.386, 7.859], [-2.322, 0.101, 9.156], [-7.428, 2.013, 9.287], [-5.114, 2.201, 9.238], [-2.597, 6.333, 9.424], [-4.58, 0.002, 9.524], [-1.542, 4.313, 9.504], [-9.64, 2.306, 9.548], [-7.107, 6.431, 9.734], [-4.792, 6.62, 9.734], [-9.907, 8.563, 9.817], [-1.72, 1.218, 11.097], [-9.642, 5.394, 11.198], [-7.105, 3.055, 11.22], [-2.582, 3.374, 11.29], [-10.891, 7.281, 11.364], [-4.781, 2.96, 11.364], [-5.115, 5.175, 11.445], [-3.914, 0.801, 11.519], [-3.914, 7.835, 11.528], [-7.44, 5.26, 11.606], [-6.981, 0.017, 12.924], [-10.49, 4.186, 12.992], [-0.718, 1.933, 13.002], [-6.829, 6.795, 13.156], [-7.631, 2.165, 13.261], [-4.578, 6.488, 13.235], [-2.327, 6.162, 13.324], [-5.379, 2.404, 13.469], [-4.776, 0.138, 13.468], [-8.306, 4.318, 13.58], [-10.881, 7.708, 14.86], [-5.235, 5.144, 14.964], [-2.17, 3.544, 14.986], [-4.039, 7.794, 15.048], [-1.316, 1.368, 15.089], [-7.431, 5.689, 15.108], [-3.522, 0.957, 15.138], [-8.151, 1.272, 15.308], [-8.69, 7.541, 15.225], [-4.366, 3.111, 15.308], [-8.436, 4.471, 16.749], [-4.389, 6.37, 16.768], [-11.226, 6.498, 16.747], [-5.669, 2.077, 16.845], [-1.523, 4.314, 17.019], [-7.668, 8.642, 16.963], [-6.555, 6.658, 17.053], [-0.936, 2.153, 17.179], [-7.835, 2.347, 17.309], [-3.773, 4.267, 17.318], [-7.787, 5.622, 18.604], [-3.522, 1.201, 18.431], [-4.008, 7.467, 18.73], [-8.819, 7.619, 18.502], [-4.761, 2.955, 18.69], [-10.908, 7.301, 18.77], [-8.255, 0.942, 19.064], [-10.006, 5.004, 19.185], [-6.859, 3.599, 18.99], [-1.466, 0.92, 18.902], [-10.658, 7.003, 21.649], [-11.315, 9.826, 20.909], [-15.488, 8.556, 21.461], [-12.642, 13.066, 20.912], [-16.678, 11.295, 21.583], [-17.704, 14.251, 21.388], [-8.0, 6.51, 21.425], [-8.899, 9.024, 21.34], [-13.102, 7.655, 21.187], [-9.983, 12.146, 21.154], [-13.911, 10.763, 21.563], [-15.23, 13.378, 21.318], [-8.569, 7.772, 23.501], [-9.56, 10.632, 23.333], [-13.616, 9.061, 23.436], [-10.572, 13.489, 23.359], [-14.746, 12.14, 23.491], [-12.631, 6.301, 23.392], [-13.08, 14.157, 23.394], [-11.102, 8.55, 23.403], [-15.169, 7.01, 23.425], [-12.137, 11.328, 23.119], [-16.152, 9.886, 23.464], [-17.235, 12.806, 23.441], [-10.568, 7.033, 25.463], [-11.587, 9.913, 25.463], [-15.66, 8.473, 25.463], [-12.605, 12.794, 25.463], [-16.678, 11.353, 25.463], [-17.697, 14.234, 25.463], [-8.022, 6.313, 25.463], [-9.041, 9.193, 25.463], [-13.114, 7.753, 25.463], [-10.059, 12.073, 25.463], [-14.132, 10.633, 25.463], [-15.151, 13.514, 25.463], [-8.532, 7.753, 27.568], [-9.55, 10.633, 27.568], [-13.623, 9.193, 27.568], [-10.568, 13.514, 27.568], [-14.642, 12.073, 27.568], [-12.605, 6.313, 27.568], [-13.114, 14.234, 27.568], [-11.077, 8.473, 27.568], [-15.151, 7.033, 27.568], [-12.096, 11.353, 27.568], [-16.169, 9.913, 27.568], [-17.188, 12.793, 27.568]]}, "notes_on_the_results": {"warnings": ["The ceramic's top, from which the height is taken, is at its highest O, and 0.22 Å above the bare face's. Of the atoms in its outer 1 Å, 3 of 6 O have risen by 0.11 to 0.22 Å and 1 of 6 O has sunk by 0.31 Å. The rest have kept their heights within 0.1 Å."]}, "run_times": ["search of a film's placings with PET-MAD (128 atoms): 99 s on 16 vCPUs (AMD EPYC).", "r²SCAN+rVV10 relaxation of a slab, 5 runs (48 to 128 atoms): 85 to 373 s each on 16 vCPUs (AMD EPYC, Intel Xeon).", "r²SCAN+rVV10 levels of a slab (128 atoms): 91 s on 16 vCPUs (AMD EPYC)."]}